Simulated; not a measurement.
{"formula": "Ca6AlN5", "space_group": "P6_3/mcm", "property": "dielectric response", "method": {"name": "r²SCAN perturbation theory, at 0 K", "program": "dft", "known_error": "In our tests against measurements, in r²SCAN, electronic permittivities of main-group and closed-shell compounds were typically 4% too high (65 crystals), and static ones under 20 were 4% off (85, mostly measured at room temperature)."}, "notes": ["In our tests on crystals that have gaps under 1.5 eV and no Pb or Bi, the electronic permittivity was up to 40% off.", "The indices and the reflectance, at normal incidence, hold well below the gap and above the vibrations, and the polarisability is by Clausius and Mossotti's relation. A single permittivity is a mean over directions, and the single index and the reflectance follow from the mean electronic permittivity. The principal indices are listed lowest first, and the birefringence is their spread.", "Tensors have x along a and y in the plane of a and b, and a Born tensor is that of the atom at its site's listed position, with a row for each direction of the field. An element's sites are numbered in the structure's order.", "The listed frequencies are harmonic, at Γ and transverse, with each degenerate set given once. Stability away from Γ wasn't calculated."], "caution": "Some of these results are doubtful; see the notes after them.", "structure": {"cell": {"a": 6.282, "c": 12.116}, "sites": [["Ca", "12k", 0.4132, 0, 0.1232], ["Al", "2a", 0, 0, 0.25], ["N", "4d", "1/3", "2/3", 0], ["N", "6g", 0.7118, 0, 0.25]], "relaxed_in": "r²SCAN", "starting_structure": "a guess, made by putting other elements into another crystal's structure, and relaxing or resizing it with learned potentials"}, "values": {"static_permittivity": 13.6, "electronic_permittivity": 5.01, "ionic_permittivity": 8.61, "refractive_index": 2.24, "principal_refractive_indices": [2.196, 2.259, 2.259], "birefringence": 0.063, "reflectance_below_the_gap": 0.146, "electronic_polarisability_Å3_per_formula_unit": 28.3, "static_permittivity_tensor": [[13.9, 0, 0], [0, 13.9, 0], [0, 0, 13.1]], "electronic_permittivity_tensor": [[5.1, 0, 0], [0, 5.1, 0], [0, 0, 4.82]], "born_charges_e": [{"site": "Ca", "mean": 2.02, "tensor": [[1.68, 0, -0.09], [0, 2.21, 0], [-0.22, 0, 2.17]]}, {"site": "Al", "mean": 1.49, "tensor": [[2.36, 0, 0], [0, 2.36, 0], [0, 0, -0.25]]}, {"site": "N1", "mean": -2.9, "tensor": [[-2.78, 0, 0], [0, -2.78, 0], [0, 0, -3.13]]}, {"site": "N2", "mean": -2.6, "tensor": [[-3.08, 0, 0], [0, -2.56, 0], [0, 0, -2.16]]}], "infrared_active_frequencies_cm-1": [134, 186, 213, 250, 273, 351, 379, 438, 492, 788], "permittivity_that_each_adds": [0.19, 2.92, 0.04, 1.71, 0.67, 1.9, 0.75, 0.03, 0.11, 0.29], "other_optical_frequencies_cm-1": [55, 98, 119, 132, 143, 181, 181, 186, 189, 191, 195, 197, 216, 231, 245, 250, 266, 268, 277, 284, 305, 316, 333, 342, 343, 361, 365, 366, 399, 431, 457, 464, 557, 731, 731, 789], "highest_polar_longitudinal_frequency_cm-1": 829}, "ground_state": {"method": "r²SCAN", "program": "dft", "energy_above_hull_meV_per_atom": 8, "magnetic_order": "none"}, "notes_on_the_results": {"notes": ["The k-mesh may be coarse for the vibrations. It wasn't refined further, since a small error in their forces would change the static permittivity by under 4%.", "The least direct gap is only 1.09 eV in r²SCAN, whose gaps are usually too narrow, so the electronic permittivity and the figures that grow with it may be too large. In our tests r²SCAN's ε∞ was 7% above measurement in GaAs, but 29% in Cu₂O, whose band edge has d states.", "Of the 8.61 that the ions add to the mean permittivity, 2.92 comes from the vibration at 186 cm⁻¹ (kinetic energy 46% N, 38% Ca and 16% Al), 1.90 from that at 351 cm⁻¹ (87% N) and 1.71 from that at 250 cm⁻¹ (42% Al, 33% N and 25% Ca). The lowest vibration that adds 0.1 or more is at 134 cm⁻¹ (92% Ca), and adds 0.19. The polar vibrations' mean frequency, weighted by what each adds and taken over inverse squares, is 237 cm⁻¹.", "The lowest optical vibration's kinetic energy is 85% Ca and 15% N, and the highest one's 61% N and 39% Al.", "The structure's symmetry forbids piezoelectricity.", "The remaining notes are on the crystal's structure and ground state.", "At its size, the gap in r²SCAN is typically 20 to 40% too narrow, by our tests, and can be under half the real one."]}, "run_times": {"this_property": ["r²SCAN DFPT Γ-point phonons, permittivity and Born charges with their ground state (24 atoms, 75 k-points, further k-points of its own for the field's response): 67 s on 16 vCPUs (AMD EPYC)."]}}